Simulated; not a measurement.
{"formula": "Mg3InGa", "space_group": "P2_1/m", "property": "optical response and colour of a metal", "method": {"name": "r²SCAN", "program": "dft", "known_error": "In our tests on 21 metals, its reflectance near 633 nm missed the measured one by 4 percentage points in the median, but by 19 to 28 in copper, TiN and AuAl₂, and in an earlier test by 38 in VN."}, "notes": ["The spectrum is that of independent particles, without local fields or spin–orbit coupling. The free electrons' damping isn't calculated, but taken as 0.1 eV. The transitions between bands are smeared by 0.1 eV, and their lifetimes, which would smooth peaks and dips, are left out.", "A reflectance is a flat surface's at normal incidence, and the colour is that of its mirror reflection in daylight. They and ε are means over polarisations. The film is free-standing and has that mean ε, and the sunlight is AM1.5G. The sphere is far smaller than the wavelength, and a value for a range is a mean over photon energy.", "The lowest plasmon is taken as the first energy at which ε₁ rises through zero with an ε₂ under 2, or under 5 if that zero is sharp. The strongest peak of energy loss can lie far higher. Over 8 eV ε₁ often grazes zero, so the plasmon can be many eV wide, and another zero could have counted. Its energy hasn't been tested against measurement."], "structure": {"cell": {"a": 5.232, "b": 5.097, "c": 8.301, "beta": 107.58}, "sites": [["Mg", "2e", 0.0106, 0.25, 0.3895], ["Mg", "2e", 0.6147, 0.25, 0.6044], ["Mg", "2e", 0.8064, 0.25, 0.9981], ["In", "2e", 0.2128, 0.25, 0.796], ["Ga", "2e", 0.4146, 0.25, 0.2098]], "relaxed_in": "r²SCAN", "starting_structure": "a calculated one from the Alexandria database"}, "values": {"unscreened_plasma_energy_of_free_electrons_eV": 7.12, "least_unscreened_plasma_energy_over_polarisations_eV": 6.73, "polarisation_of_plasmon_and_onset": "in the direction in which the crystal conducts best", "lowest_plasmon_eV": 11.95, "interband_onset_eV": null, "reflectance_percent": {"450 nm": 86, "550 nm": 85, "633 nm": 83, "650 nm": 84}, "permittivity_at_633_nm": {"ε1": -34, "ε2": 23}, "interband_ε2": {"0.5 eV": 119, "0.75 eV": 98, "1 eV": 72, "1.25 eV": 51, "1.5 eV": 43, "2 eV": 21, "3 eV": 5.9, "5 eV": 1.1}, "plasmonic_quality_−ε1/ε2_at_633_nm": 1.5, "colour_CIELAB": {"L*": 94, "a*": 0, "b*": -1, "C*": 1}, "sunlight_absorbed_by_an_opaque_piece_percent": 15, "daylight_through_a_10_nm_film_percent": 13, "width_of_hyperbolic_range_eV": 0.0, "absorption_of_a_small_sphere_in_water_um2_per_um3": {"400 to 700 nm": 5.2, "700 to 1350 nm": 1.6}, "mean_interband_ε2_from_800_to_2500_nm": 74}, "ground_state": {"method": "r²SCAN", "program": "dft", "energy_above_hull_meV_per_atom": 65, "magnetic_order": "none"}, "notes_on_the_results": {"notes": ["The free electrons' plasma energy is 7.12 eV (7.7 along b, 6.9 at 50° from a and 6.7 at 32° from c). The plasmon is given for light polarised in the direction in which the crystal conducts best. With the transitions between bands, the lowest plasmon lies at 11.95 eV, where that polarisation's ε₁ rises through zero and ε₂, with the free electrons' part, is 0.09.", "For light polarised in the direction in which the crystal conducts best, the ε₂ of the transitions between bands is already over 1 at 0.3 eV, the lowest energy that is looked at, so no onset is given. A clear window, in which it stays under 1 just above the plasmon, is looked for only where the plasmon lies under 5 eV.", "At 633 nm, depending on the polarisation, the reflectance runs from 80 to 87%, a contrast of 8 points by the unrounded values.", "The absorption of a small sphere of it in water has no strong, clear peak between 0.5 and 5 eV, but rises to 99 μm² per μm³ by 5 eV. The sphere's plasmon needs ε₁ near −3.5 and a small ε₂.", "The remaining notes are on the crystal's structure and ground state.", "The crystal's relaxation began in space group P2_1 with 10 atoms in the primitive cell, and ended within 0.03 Å of the higher symmetry of space group P2_1/m."]}, "run_times": {"this_property": ["r²SCAN single point with independent-particle optics (10 atoms, 288 k-points, 119 bands, k·p interpolation between the k-points): 62 s on 16 vCPUs (AMD EPYC)."]}}